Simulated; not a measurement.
{"formula": "LaRhTeO6", "space_group": "P-31c", "property": "relaxed structure and formation energy", "method": {"name": "r²SCAN", "program": "dft", "known_error": "On oxides and halides in our tests, it missed measured formation enthalpies by 0.07 eV per atom and volumes by 1% on average. Its competing phases and elements may have used one too. Put on one zero, their energies agreed within 0.13 meV per atom in nine of ten, but about one magnetic run in fifty ended in another state."}, "notes": ["A learned potential took the relaxation's first steps, and DFT finished it. No distortion of lower symmetry was looked for, except any that an order of spins or orbitals brings, so the crystal may be unstable against one.", "The values with spin–orbit coupling rest on a further run, with no atom moved. All the others leave it out.", "The hull is built from a list of measured and predicted phases of these elements, in the same method. Most of those were relaxed by a learned potential and then loosely by DFT, which in a few left the potential's cell as it was.", "In our tests the cohesive energies of 22 transition metals missed by 0.4 eV per atom on average, and a compound carries its elements' errors in proportion.", "Our list of phases has no other structure of this formula, so none was compared.", "In our tests on compounds of Rh, Ir, Pd, Pt or Au with oxygen or a halogen, the gap in r²SCAN was typically 30 to 50% narrower than HSE06's, which may itself be too wide."], "values": {"formation_energy_eV_per_atom": -1.912, "energy_above_hull_meV_per_atom": 0, "cohesive_energy_eV_per_atom": 5.1, "band_gap_eV": 2.55, "gap_is_direct": false, "least_direct_gap_eV": 2.57, "density_g_per_cm3": 6.26, "volume_Å3_per_atom": 13.72, "magnetic_order": "none", "formation_energy_with_spin_orbit_eV_per_atom": -1.906, "band_gap_with_spin_orbit_eV": 2.51, "least_direct_gap_with_spin_orbit_eV": 2.51, "dimensions_of_bonding": 3, "is_polar": false, "nearest_neighbours_Å": {"Te–O": 1.94, "Rh–O": 2.04, "La–O": 2.44}, "neighbours": {"La": "6 O at 2.44 Å [LaO₆ octahedron, angles 86 to 94°]", "Rh": "6 O at 2.04 Å [RhO₆ octahedron, angles 79 to 94°]", "Te": "6 O at 1.94 Å [TeO₆ octahedron, angles 83 to 93°]", "O": "1 Te at 1.94 Å, 1 Rh at 2.04 Å (Te–O–Rh 99°) and 1 La at 2.44 Å"}, "shortest_distances_of_other_pairs_Å": {"La–Rh": 3.99}, "lowest_mixture_of_other_formulas": [{"formula": "La2TeO6", "space_group": "P2_12_12_1", "share_of_atoms": 0.429, "formation_energy_eV_per_atom": -2.741, "structure_is_from": "the Materials Project"}, {"formula": "RhO2", "space_group": "P4_2/mnm", "share_of_atoms": 0.333, "formation_energy_eV_per_atom": -0.956, "structure_is_from": "the Materials Project"}, {"formula": "La2Te4O11", "space_group": "C2/c", "share_of_atoms": 0.135, "formation_energy_eV_per_atom": -1.98, "structure_is_from": "the Materials Project"}, {"formula": "Te4O9", "space_group": "R-3", "share_of_atoms": 0.103, "formation_energy_eV_per_atom": -1.032, "structure_is_from": "the Materials Project"}], "energy_above_that_mixture_meV_per_atom": -45}, "structure": {"cell": {"a": 5.238, "c": 10.396}, "sites": [["La", "2b", 0, 0, 0], ["Rh", "2c", "1/3", "2/3", 0.25], ["Te", "2d", "2/3", "1/3", 0.25], ["O", "12i", 0.0135, 0.3723, 0.6457]], "relaxed_in": "r²SCAN", "before_relaxation": {"source": "a calculated one from the Alexandria database", "space_group": "P-31c", "cell": {"a": 5.304, "c": 10.408}, "sites": [["La", "2b", 0, 0, 0], ["Rh", "2c", "1/3", "2/3", 0.25], ["Te", "2d", "2/3", "1/3", 0.25], ["O", "12i", 0.0112, 0.3697, 0.6445]]}}, "notes_on_the_results": {"notes": ["Through its 6 O, La shares corners with 6 Rh and 6 Te. Through its 6 O, Rh shares edges with 3 Te, and corners with 6 La. Through its 6 O, Te shares edges with 3 Rh, and corners with 6 La.", "The formation energy is relative to double hcp La, fcc Rh, trigonal Te and O₂ molecules.", "The relaxed crystal is itself among the listed phases, one from Alexandria.", "No moments survive from a start with parallel spins.", "The band gap is indirect, from a point near k = (0.51, −0.25, 0.31) to a point near k = (0.38, 0.21, 0.5). At their nearest, the two edges' k-points lie 0.18 Å⁻¹ apart. The least direct gap lies at a point near k = (0.54, −0.25, 0.42). Here k is in the reciprocal axes of the conventional cell."]}, "run_times": {"relaxation_and_ground_state": ["The learned potential PET-MAD, first guess at the structure, which DFT may not use (18 atoms): 15 s on 4 vCPUs (AMD EPYC).", "r²SCAN single point, 3 runs (18 atoms): from 9 s (32 k-points) to 14 s (196 k-points) on 4 vCPUs (AMD EPYC), summing to 34 s.", "r²SCAN relaxation (18 atoms, 48 k-points, 6 steps): 18 s on 4 vCPUs (AMD EPYC).", "r²SCAN single point with band energies, 2 runs (18 atoms, 48 k-points): 14 s (bands at 37 k-points) and 14 s (bands at 36 k-points) on 4 vCPUs (AMD EPYC).", "r²SCAN+SOC single point with band energies (18 atoms, 32 k-points, bands at 13 k-points): 13 s on 16 vCPUs (AMD EPYC).", "Together these used 9.8 vCPU-minutes."]}}